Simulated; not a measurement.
{"formula": "MgNiBr4", "space_group": "R-3m", "property": "orbital make-up of the electronic states", "method": {"name": "r²SCAN+U+rVV10 (U = 2.4 eV on Ni), with Löwdin's projections of the states", "program": "our DFT code", "known_error": "In our tests on eleven compounds of Cr to Ni, VASP's U, which acts on other orbitals than our DFT code's, gave the d states 1 to 9 points more of the valence edge, in one made the lowest empty state another band's, and moved the d states' centre up by up to 0.4 eV and the anion's p down by up to 0.6 in the five where those were compared, while another choice of orbitals often changes a share by 10 to 60% of itself."}, "notes": ["Our DFT code projects the states on free atoms' orbitals, made orthogonal by Löwdin's method, and our own script averages over energy, so counts and shares are approximate.", "A shell's centre is the mean energy of the middle 80% of its filled states, over all its element's atoms, and its marks are the means around their 10% and 90% points. Its count includes its share of the bonds, so a formally empty shell has one too.", "Energies are from the valence-band top, and states are counted down to −12 eV, or −17 for Br 4p. A shell may have gaps between its marks, so its centre is a mean and needn't be a level. Weight in a distant band can pull a mark far out, and the centre too.", "The U lowers the filled states of the shell that it acts on and raises the empty ones, so these figures depend on its size.", "The shares of the highest filled and the lowest empty state are means over any states that are degenerate with them. Those within 0.3 eV can differ, since a flatter band nearby can outweigh that state.", "The rest of the states lies in shells that aren't named, such as most elements' outer s, or in no orbital, as between the atoms. Most metals' empty p shells aren't projected on, so their neighbours' counts and shares take in part of that weight.", "These states are calculated without spin–orbit coupling, which would split Br 4p.", "The remaining notes are on the crystal's structure and ground state.", "In our tests on five chlorides and bromides, the gap in r²SCAN with a U was up to 1.5 eV too narrow.", "r²SCAN+U+rVV10 can choose the wrong magnetic order, or give one to a crystal that really has none."], "caution": "The crystal's structure or ground state is in some doubt; see the notes after the results.", "structure": {"cell": {"a": 3.737, "c": 37.242}, "sites": [["Mg", "3a", 0, 0, 0], ["Ni", "3b", 0, 0, 0.5], ["Br", "6c", 0, 0, 0.1289], ["Br", "6c", 0, 0, 0.2922]], "relaxed_in": "r²SCAN+U+rVV10 (U = 2.4 eV on Ni)", "starting_structure": "a calculated one, made by putting other elements into a structure from the Materials Project or the Crystallography Open Database and relaxing it with the learned potential PET-OMat"}, "values": {"filled_shells": {"Ni 3d": {"electrons_per_atom": 8.3, "centre_eV": -3.33, "lower_mark_eV": -5.1, "upper_mark_eV": -1.6}, "Br 4p": {"electrons_per_atom": 5.6, "centre_eV": -1.94, "lower_mark_eV": -3.8, "upper_mark_eV": -0.6}}, "shares_within_0.3_eV_of_the_valence_band_top_percent": {"Br 4p": 90, "Ni 3d": 9}, "shares_within_0.3_eV_of_the_conduction_band_bottom_percent": {"Ni 3d": 79, "Br 4p": 19, "the rest": 2}, "shares_of_the_highest_filled_state_percent": {"Br 4p": 88, "Ni 3d": 12}, "shares_of_the_lowest_empty_state_percent": {"Ni 3d": 82, "Br 4p": 14, "the rest": 3}, "other_spins_edge_below_the_valence_band_top_eV": 0.24, "other_spins_edge_above_the_conduction_band_bottom_eV": 2.25, "top_and_bottom_have_opposite_spins": true}, "ground_state": {"method": "r²SCAN+U+rVV10", "program": "our DFT code", "energy_above_hull_meV_per_atom": 8, "magnetic_order": "ferromagnetic", "kind_of_order_is_decided_in_this_method": false}, "notes_on_the_results": {"notes": ["The remaining notes are on the crystal's structure and ground state.", "The magnetic order is undecided, since the lowest states are too close to rank with confidence."]}, "run_times": {"this_property": ["Our DFT code, r²SCAN+U+rVV10 single point with density of states (6 atoms, 8×8×8 k-mesh, 17×17×17 k-mesh for the density of states, spin-polarised): 35 s on 16 vCPUs (Intel Xeon)."]}}